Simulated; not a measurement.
{"film": "amorphous In–Zn oxide (In:Zn = 1:1)", "defect": "one added H", "method": "Plane-wave PAW DFT in VASP 6.6.1, with the potentials In_d, Ga_d_GW, Zn, O and H, at 450 eV, in a periodic amorphous cell of about 72 metal atoms, made self-consistent at the one k-point (¼, ¼, ¼). Each run begins with a rough one in PBEsol, which in a charged cell gives a BRMIX warning, as it starts from neutral atoms. Every run is a single point at a structure that r²SCAN relaxed in our DFT code, in a cell that a learned potential had quenched. A defect's structure is a minimum from a search about one site. It needn't be the lowest there, nor its charge the stable one. The cell has one defect for about 100 O, and a uniform background cancels any charge. Its O are matched to the perfect film's by the least movement, which also names any vacant site, and a distance from the defect is from the nearest of that site and its H. r²SCAN and LAK are meta-GGAs, and HSE06 is a screened hybrid. A quadrupole coupling, as NMR sees it, is C_Q = eQV_zz/h, where V_zz is the largest principal value in size of the electric field gradient at the nucleus, with the atoms at rest and no spin. η is that tensor's asymmetry, from 0 to 1, and near 1 the sign of C_Q means little. Q is 2.85783 for ²H, −25.58 for ¹⁷O, 772 for ¹¹⁵In, 107 for ⁷¹Ga and 122 for ⁶⁷Zn, in mb (Pyykkö, Mol. Phys. 116, 1328, 2018), the last good to 8%. The cores are frozen, so their polarisation is left out. The atoms described are any H, any hydroxyl's O, the nearest metal to any H on metal and, where electrons are trapped, the nearby metal or pair of metals whose spheres gain most s electrons in r²SCAN. Beside an H, those must also match the metals that hold the electrons in our DFT code. If that leaves no O or no metal, the most changed one is added, which is that within 4 Å whose 1s level the defect moves most, up or down. In, Ga and Zn count as bonded to O within 2.65, 2.35 and 2.5 Å, and to H within 2.45, 2.2 and 2.25, and H to O within 1.3.", "film's_making": "The film is modelled by 7 cubic, periodic and stoichiometric cells of 162 atoms, with no surface and no hydrogen of their own. A learned potential cooled each from a melt, at 10 K/ps from 1,900 to 700 K, at no pressure. 5 more of this film's cells were dropped for beginning to crystallise. r²SCAN relaxed the cells to zero pressure, though a cube keeps a shear stress of about 1 GPa, and aged them: it put a vacancy (neutral, and +2) or a proton at each O, or a hydride beside each metal atom, relaxed, undid that and relaxed again, and kept any form that was over 0.04 eV lower with no O–O or metal–metal bond. A wider search can still find lower ones. A sputtered or ALD film isn't made so, and its structure may differ.", "known_errors": "Against PySCF's r²SCAN with all electrons in 11 small molecules, the gradients at In, Ga and Zn were on average 10 to 12% too small with the usual potentials, and 2 to 4% with semicore ones, which free the next s and p shells. With either they were about 4% too small at O, and 3% too large at H. In four cells of amorphous InGaZnO₄, semicore potentials raised In's by 10%, Ga's by 9% and Zn's by 4%. No value here is corrected for that. In five defects' cells with the usual potentials, a cutoff of 600 eV or four k-points moved an element's in r²SCAN by under 1% on average. No larger cell was tried, and no second code has repeated a film.", "lab_check": "Against seven measured couplings of Zn, Ga and O in crystalline oxides and hydroxides, r²SCAN's median miss was 20%, which misses our bar of 15%, LAK's 20% and HSE06's 18%. r²SCAN's were 20 to 26% too small at three Ga, 43% at the one Zn, and up to 17% too large at three O. With semicore potentials, which we tried afterwards, its median miss was 18%. We found none at In or H, or in a film.", "series": "Quadrupole couplings: added H atoms in amorphous In–Zn oxide (In:Zn = 1:1)", "cell": {"name": "cell 5, site 97", "atoms_with_no_defect": "In36 Zn36 O90", "side_Å": 12.79, "film's_density_g/cm³": 6.32}, "charge": "+1", "hydrogen_is": "a hydroxyl", "atoms_within_4_Å_of_the_defect_or_described_below,_by_their_numbers_in_this_cell,_xyz_in_Å": "H 162: 0.00 0.00 0.00; O 97: 0.78 0.60 -0.08; O 122: -1.31 -1.05 -0.26; Zn 47: -0.10 1.06 -1.96; O 135: -1.37 1.20 1.68; In 23: -1.26 -1.07 1.97; In 18: 2.32 -1.00 0.82; In 11: 0.32 2.44 1.11; O 161: 0.84 -2.14 1.70; In 19: -2.80 0.70 -0.29; In 21: -0.10 -2.30 -1.79; O 81: 2.05 -1.87 -1.11; O 88: 0.37 -0.55 -3.05; O 128: -0.94 3.02 -0.50; O 141: -2.07 0.94 -2.34; O 106: -3.36 -0.61 1.43; O 123: 3.56 0.61 0.95; Zn 44: 2.33 2.50 -1.67; O 149: 3.23 0.85 -2.03; In 1: -3.17 -2.29 -0.01; O 131: 2.13 3.29 0.07; O 134: 0.73 2.62 -2.84; O 84: 1.71 2.19 2.78; O 78: -1.98 -3.06 1.61", "nuclei": [{"nucleus": "²H of atom 162", "is": "a hydroxyl's H", "neighbours_(and_how_many_O_each_metal_has)": "nearest O at 0.990 and 1.70 Å; its O has Zn at 2.13 Å (4 O), In at 2.24 Å (6 O), In at 2.40 Å (5 O)", "C_Q_MHz": {"r²SCAN": 0.217, "LAK": 0.214, "HSE06": 0.218}, "η": {"r²SCAN": 0.06, "LAK": 0.07, "HSE06": 0.07}}, {"nucleus": "¹⁷O of atom 97", "is": "a hydroxyl's O", "neighbours_(and_how_many_O_each_metal_has)": "Zn at 2.13 Å (4 O), In at 2.24 Å (6 O), In at 2.40 Å (5 O); H at 0.990 Å", "from_the_defect_Å": 0.99, "in_the_perfect_film": "Zn at 1.96 Å (4 O), In at 2.09 Å (4 O), In at 2.14 Å (6 O), Zn at 2.22 Å (5 O)", "moved_from_there_Å": 0.38, "in_the_perfect_film_in_r²SCAN": {"C_Q_MHz": 3.77, "η": 0.79}, "C_Q_MHz": {"r²SCAN": -4.31, "LAK": -4.64, "HSE06": -4.31}, "η": {"r²SCAN": 0.84, "LAK": 0.76, "HSE06": 0.83}}, {"nucleus": "⁶⁷Zn of atom 47", "is": "the most changed metal within 4 Å", "neighbours": "O at 1.97, 1.99, 2.01 and 2.13 Å; nearest metal Zn at 2.85 Å", "from_the_defect_Å": 2.23, "in_the_perfect_film": "O at 1.96, 1.98, 2.00 and 2.08 Å; nearest metal Zn at 2.71 Å", "moved_from_there_Å": 0.15, "in_the_perfect_film_in_r²SCAN": {"C_Q_MHz": -15.5, "η": 0.65}, "C_Q_MHz": {"r²SCAN": 10.4, "LAK": 10.7, "HSE06": 10.5}, "η": {"r²SCAN": 0.65, "LAK": 0.65, "HSE06": 0.67}}], "other_atoms_within_4_Å": {"columns": "the atom (and its neighbours), its distance from the defect in Å, C_Q in MHz in the perfect film in r²SCAN, the same here in r²SCAN, LAK and HSE06, and η here in r²SCAN", "rows": ["O 122 (In4) 1.70 -1.93 1.47 1.45 1.51 0.92", "O 135 (In4) 2.47 -1.54 -1.39 -1.24 -1.53 0.74", "In 23 (6 O) 2.57 -213 -222 -221 -236 0.94", "In 18 (5 O, was 4 O) 2.66 -207 -342 -340 -360 0.72", "In 11 (6 O) 2.70 -99 167 168 177 0.73", "O 161 (In4) 2.86 -3.35 -2.61 -2.42 -2.80 0.61", "In 19 (6 O) 2.90 -119 110 110 118 0.98", "In 21 (6 O) 2.92 167 184 182 195 0.47", "O 81 (In3Zn) 2.98 2.86 3.46 3.19 3.66 0.84", "O 88 (In3Zn) 3.12 -2.04 -1.77 -1.63 -1.95 0.79", "O 128 (In2Zn) 3.21 3.29 2.67 2.47 2.85 0.71", "O 141 (In3Zn) 3.26 -2.15 -1.96 -1.82 -2.15 0.87", "O 106 (In3Zn) 3.71 -2.27 -2.15 -2.09 -2.17 0.47", "O 123 (In3Zn) 3.74 -3.43 -3.10 -2.90 -3.29 0.60", "Zn 44 (4 O, was 5 O) 3.81 22.5 19.1 19.4 19.4 0.89", "O 149 (In3Zn) 3.91 -2.12 -2.30 -2.22 -2.38 0.78", "In 1 (6 O) 3.91 232 275 274 290 0.66", "O 131 (In3Zn) 3.92 2.22 -1.72 -1.66 -1.71 0.61", "O 134 (In2Zn2) 3.93 2.09 1.95 1.91 1.97 0.04", "O 84 (In4) 3.93 -2.39 -2.35 -2.17 -2.52 0.62", "O 78 (In4) 3.99 2.66 2.94 2.62 3.16 0.84"]}, "run_times": ["r²SCAN ground state, with core levels and field gradients, in VASP, 2 runs (162 to 163 atoms): 650 to 1,143 s each on 16 vCPUs (AMD EPYC).", "LAK ground state, with core levels and field gradients, in VASP (163 atoms): 1,076 s on 16 vCPUs (AMD EPYC).", "HSE06 ground state, with core levels and field gradients, in VASP (163 atoms): 3,192 s on 16 vCPUs (AMD EPYC)."]}